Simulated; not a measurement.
{"material": "amorphous As₃₅Si₃₀S₂₃Te₁₂", "family": "infrared chalcogenide glasses", "design": {"base": "As", "second": "Si", "second_percent": 30, "third": "Te", "third_percent": 12, "fourth": "S", "fourth_percent": 23}, "nominal_atomic_percent": {"As": 35.0, "S": 23.0, "Si": 30.0, "Te": 12.0}, "method": "One cell of this glass, which learned potentials quenched from the melt and DFT then relaxed. One cell's values scatter about the glass's. The melts were cooled under a load, which was chosen to bring six trial glasses near their measured densities. So fast a quench leaves more disorder than a real glass has, and the composition may really crystallise or unmix. VASP then calculated the cells in r²SCAN+rVV10 at one k-point, without spin. A cell counts as relaxed if no force is over 0.15 eV/Å. A learned potential proposes how the ions follow a strain or a field, and directions in which it slides are pinned. That can leave one cell's modulus a fifth too high. The moduli are Voigt's averages, an upper bound. Neighbours are counted within 0.4 Å of the sum of their covalent radii but not across four-membered rings, and their means are over the atoms. The mean bond length averages each kind of bond's median. The formation energy is from the elements' crystals and molecules, whose runs had their own cutoff and k-meshes, with no correction. The electrons' responses are plain r²SCAN's. The spectrum is of independent electrons on a finer mesh, with the empty bands raised by HSE06's shift. Tauc's line is fitted where α is 100,000 to 400,000 per cm. The index is at 1550 nm, from that spectrum alone. The index leaves out the defects' absorption, below the Tauc gap or under 0.25 eV in r²SCAN. A nearly gapless cell's index can be a fifth from the others'.", "check_against_measurements": {"summary": "Against measurements on chalcogenide films and glasses, this method's mean error, and its root-mean-square error in a change, were: density 3% low and 4% (32 cases, and 1 with no value); Young's modulus 14% low and 20% (32 cases); index 7% high and 11% (18 cases); dielectric constant κ 4% high and 24% (8 cases, and 2 with no value); Tauc gap 22% low and 29% (27 cases). Over amorphous materials of all sorts, they were 1% high and 2% for 50 bond lengths, and 1% high and 13% for 53 coordination numbers. Between like materials the Tauc gap did no better than predicting no change. There were too few cases to judge dielectric constant κ. No formation energy or thermal conductivity was compared.", "properties": {"density": {"bar": "met", "least_change_taken_as_resolved": "10%"}, "Young's modulus": {"bar": "missed, with an error in a change of 20%, against a bar of 13% and 44% for predicting no change", "least_change_taken_as_resolved": "22%"}, "refractive index": {"bar": "missed, with an error in a change of 11%, against a bar of 3.5% and 22% for predicting no change", "least_change_taken_as_resolved": "13%"}, "mean bond length": {"bar": "missed, with an error in a change of 2.7% among films, against a bar of 2% and 22% for predicting no change", "least_change_taken_as_resolved": "4%"}, "mean coordination number": {"bar": "missed, with an error in a change of 13% (15% among films), against a bar of 10% and 69% for predicting no change", "least_change_taken_as_resolved": "17%"}}, "failed": {"Tauc gap, between like materials": "an error in a change of 29%, against a bar of 9% and 24% for predicting no change"}}, "atoms_in_the_cell": {"As": 36, "S": 24, "Si": 31, "Te": 12}, "density_g_per_cm3": 3.491, "youngs_modulus_gpa": 31.342, "mean_coordination": 2.951, "mean_bond_length_angstrom": 2.366, "formation_energy_ev_per_atom": -0.158, "static_dielectric_constant": 13.637, "refractive_index": 2.867, "tauc_gap_ev": 1.446, "bulk_modulus_gpa": 18.89, "shear_modulus_gpa": 12.809, "electronic_dielectric_constant": 7.901, "hse06_gap_between_levels_at_gamma_ev": 0.904, "failures": [], "structure_from_the_learned_potential": {"cubic_cell_side_angstrom": 14.076, "positions_angstrom": {"As": [[3.798, 3.623, 12.334], [4.732, 13.2, 3.505], [5.738, 4.256, 0.544], [4.64, 13.656, 12.273], [6.096, 3.068, 11.485], [3.186, 1.264, 1.4], [12.959, 3.328, 3.941], [0.892, 12.475, 3.52], [12.283, 7.201, 5.942], [2.549, 9.64, 7.455], [8.539, 2.572, 12.36], [0.168, 12.179, 5.888], [2.636, 12.242, 12.056], [4.331, 3.618, 8.603], [11.571, 6.845, 9.736], [7.704, 11.771, 2.007], [4.881, 6.247, 1.788], [13.699, 0.148, 2.343], [10.317, 12.354, 11.583], [2.492, 5.663, 7.096], [13.276, 3.464, 10.342], [6.379, 9.904, 3.019], [2.515, 3.619, 10.181], [4.043, 0.057, 9.927], [9.564, 9.276, 13.831], [8.001, 4.406, 1.576], [4.088, 10.866, 3.748], [12.856, 9.177, 7.346], [5.719, 1.822, 9.392], [7.294, 6.72, 2.217], [8.08, 4.763, 8.79], [7.326, 10.116, 5.296], [5.652, 4.681, 5.442], [0.656, 9.744, 5.784], [2.357, 13.011, 6.69], [11.273, 4.698, 10.855]], "S": [[12.137, 3.413, 0.087], [0.852, 6.878, 8.231], [5.376, 1.261, 6.3], [1.317, 1.092, 12.434], [11.213, 11.956, 1.191], [10.441, 9.122, 3.318], [6.431, 1.775, 3.068], [7.928, 6.263, 12.264], [8.14, 13.147, 5.315], [4.394, 7.901, 4.654], [5.499, 12.097, 7.114], [11.337, 6.079, 2.25], [1.684, 2.966, 1.407], [2.158, 1.823, 4.699], [8.165, 12.555, 12.386], [4.842, 10.261, 10.059], [11.254, 0.461, 5.496], [10.261, 1.62, 9.206], [13.024, 10.464, 12.374], [0.357, 5.608, 1.356], [5.698, 7.694, 7.576], [9.297, 5.601, 5.118], [8.545, 2.53, 5.755], [12.172, 6.999, 13.139]], "Si": [[6.53, 2.561, 5.05], [12.872, 7.035, 1.091], [0.55, 9.963, 13.743], [4.753, 2.877, 2.236], [9.405, 6.86, 8.66], [6.362, 8.006, 5.565], [6.142, 8.727, 10.818], [5.994, 13.448, 5.527], [12.966, 6.055, 7.884], [8.84, 4.705, 13.447], [11.182, 10.987, 13.351], [12.704, 4.45, 1.893], [9.422, 3.322, 10.237], [3.719, 7.703, 6.696], [3.784, 10.212, 11.936], [3.334, 1.413, 13.091], [7.306, 6.153, 4.532], [12.134, 1.366, 10.338], [1.968, 1.286, 10.385], [2.619, 13.81, 4.505], [9.273, 0.805, 4.752], [9.557, 9.346, 5.274], [9.937, 7.258, 6.32], [6.79, 5.214, 10.742], [4.188, 4.762, 3.571], [11.93, 1.175, 3.562], [9.731, 10.492, 1.824], [0.738, 2.086, 3.123], [11.151, 5.085, 13.212], [3.774, 11.207, 6.156], [7.882, 10.974, 13.793]], "Te": [[2.037, 8.402, 12.343], [5.851, 9.382, 13.377], [11.549, 0.366, 12.6], [1.873, 5.478, 4.477], [10.867, 10.863, 6.788], [4.754, 6.635, 10.58], [2.033, 11.822, 0.478], [13.09, 3.582, 7.693], [8.41, 9.053, 9.708], [9.744, 1.145, 2.318], [14.056, 0.142, 9.133], [13.783, 9.19, 1.898]]}}, "structure_relaxed_by_dft": {"cubic_cell_side_angstrom": 14.079, "positions_angstrom": {"As": [[3.596, 3.643, 12.26], [4.718, 13.247, 3.498], [5.676, 4.407, 0.478], [4.622, 13.722, 12.275], [5.95, 2.892, 11.818], [3.166, 1.32, 1.35], [12.904, 3.313, 3.882], [0.891, 12.478, 3.49], [12.279, 7.191, 5.975], [2.544, 9.689, 7.484], [8.919, 2.633, 12.41], [0.144, 12.188, 5.86], [2.691, 12.213, 12.067], [4.252, 3.636, 8.591], [11.6, 6.928, 9.725], [7.715, 11.772, 2.002], [4.856, 6.378, 1.794], [13.71, 0.149, 2.287], [10.367, 12.273, 11.598], [2.46, 5.692, 7.096], [13.34, 3.455, 10.509], [6.367, 9.929, 3.025], [2.376, 3.574, 10.077], [4.075, 0.085, 9.907], [9.588, 9.259, 13.891], [7.956, 4.458, 1.523], [4.072, 10.907, 3.766], [12.911, 9.166, 7.37], [5.722, 1.911, 9.553], [7.286, 6.785, 2.201], [8.121, 4.685, 8.873], [7.302, 10.14, 5.316], [5.642, 4.717, 5.41], [0.699, 9.76, 5.766], [2.316, 13.048, 6.677], [11.333, 4.765, 10.838]], "S": [[12.135, 3.449, 0.069], [0.867, 6.946, 8.225], [5.398, 1.338, 6.301], [1.237, 0.993, 12.388], [11.278, 11.901, 1.242], [10.441, 9.148, 3.382], [6.39, 1.842, 3.007], [7.845, 6.259, 12.272], [8.111, 13.181, 5.301], [4.338, 7.93, 4.637], [5.492, 12.162, 7.11], [11.298, 6.123, 2.196], [1.642, 3.011, 1.375], [2.098, 1.846, 4.671], [8.177, 12.483, 12.363], [4.859, 10.07, 10.094], [11.245, 0.404, 5.381], [10.332, 1.593, 9.243], [13.077, 10.445, 12.455], [0.351, 5.643, 1.426], [5.696, 7.724, 7.537], [9.292, 5.65, 5.078], [8.57, 2.555, 5.666], [12.31, 7.009, 13.116]], "Si": [[6.538, 2.6, 5.001], [12.881, 7.061, 1.093], [0.601, 9.953, 13.815], [4.734, 2.954, 2.149], [9.386, 6.807, 8.71], [6.325, 8.035, 5.527], [6.134, 8.479, 10.832], [5.973, 13.517, 5.523], [12.985, 6.064, 7.937], [8.883, 4.757, 13.417], [11.211, 10.944, 13.405], [12.676, 4.485, 1.868], [9.528, 3.312, 10.307], [3.708, 7.755, 6.699], [3.873, 10.182, 11.99], [3.229, 1.451, 13.04], [7.298, 6.187, 4.509], [12.165, 1.34, 10.375], [1.935, 1.24, 10.345], [2.602, 13.845, 4.48], [9.255, 0.801, 4.693], [9.535, 9.34, 5.33], [9.929, 7.251, 6.368], [6.796, 4.962, 10.886], [4.167, 4.825, 3.545], [11.91, 1.158, 3.471], [9.741, 10.488, 1.855], [0.701, 2.108, 3.07], [11.179, 5.148, 13.195], [3.761, 11.252, 6.166], [7.878, 10.942, 13.801]], "Te": [[2.064, 8.409, 12.397], [5.869, 9.309, 13.446], [11.72, 0.179, 12.604], [1.839, 5.523, 4.473], [10.898, 10.824, 6.855], [4.779, 6.348, 10.344], [2.093, 11.843, 0.497], [13.181, 3.575, 7.845], [8.361, 9.003, 9.651], [9.722, 1.124, 2.24], [14.037, 0.12, 9.061], [13.834, 9.19, 1.966]]}}, "run_times": ["melt and quench on a learned NEP in LAMMPS, and an anneal on PET-MAD-S 1.6, 6 runs (97 to 103 atoms): 1,173 to 1,482 s each on 4 vCPUs (AMD EPYC).", "r²SCAN+rVV10 relaxation in VASP, 6 runs (97 to 103 atoms): 463 to 1,126 s each on 16 vCPUs (AMD EPYC).", "r²SCAN response to a field in VASP, 3 runs (97 to 103 atoms): 1,570 to 2,935 s each on 16 vCPUs (AMD EPYC).", "r²SCAN+rVV10 force constants in VASP, 3 runs (97 to 103 atoms): 644 to 3,910 s each on 16 vCPUs (AMD EPYC).", "r²SCAN+rVV10 elastic constants in VASP, 6 runs (97 to 103 atoms): 573 to 1,511 s each on 16 vCPUs (AMD EPYC, Intel Xeon).", "HSE06 levels in VASP, 4 runs (97 to 103 atoms): 114 to 302 s each on 16 vCPUs (AMD EPYC, Intel Xeon).", "r²SCAN optical spectrum in VASP, 4 runs (97 to 103 atoms): 543 to 1,074 s each on 16 vCPUs (AMD EPYC).", "r²SCAN response to a field in VASP, with no result: 115 s on 16 vCPUs (AMD EPYC)."]}